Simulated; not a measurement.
{"formula": "MnRhAs6", "space_group": "C2/m", "property": "altermagnetism and spin splitting", "method": {"name": "r²SCAN", "program": "The DFT code and BoltzTraP2 26.3.1", "known_error": "Its classing of a given order agreed with a second analysis for all 137 antiferromagnets in our tests, and r²SCAN overstated the largest splitting by 40% in the one metal that we set against photoemission (Yang et al., arXiv:2405.12575)."}, "notes": ["The remaining notes are on the crystal's structure and ground state.", "r²SCAN can give a metal moments that are too large, or that the real one lacks, and can choose the wrong order."], "values": {"is_altermagnet": true, "largest_spin_moment_within_a_sphere_μB": 2.97, "wave_type": "d", "mean_splitting_in_the_top_1_eV_of_filled_states_eV": 0.078, "mean_splitting_in_the_bottom_1_eV_of_empty_states_eV": 0.13, "largest_splitting_in_those_filled_states_eV": 0.545, "largest_spin_polarisation_of_a_current_percent": 11, "is_clearly_below_other_sorts_of_order": null, "best_other_order_less_best_altermagnet_meV_per_magnetic_atom": 64}, "structure": {"cell": {"a": 12.112, "b": 8.53, "c": 8.537, "beta": 135.14}, "sites": [["Mn", "4e", 0.25, 0.25, 0], ["Rh", "4f", 0.25, 0.25, 0.5], ["As", "4i", 0.1441, 0, 0.2976], ["As", "4i", 0.1459, 0, 0.9978], ["As", "8j", 0.0013, 0.3488, 0.3559], ["As", "8j", 0.1512, 0.3547, 0.1517]], "relaxed_in": "r²SCAN", "starting_structure": "a guess, made by putting other elements into another crystal's structure, and relaxing or resizing it with learned potentials"}, "ground_state": {"method": "r²SCAN", "program": "dft", "energy_above_hull_meV_per_atom": 42, "magnetic_order": "antiferromagnetic"}, "notes_on_the_results": {"notes": ["In the calculated order, spins are opposed in all of the Mn–Mn pairs at 4.27 Å and in all at 6.02 Å. The real crystal's pattern can be another.", "It is an altermagnet, of d-wave type. No translation or inversion takes one spin's atoms to the other's, but a twofold rotation does. So the two spins' bands are split, with a sign that changes across two surfaces through Γ. Of the orders that were searched, the best that isn't an altermagnet lies 64 meV per Mn higher. That compares the best order of each sort on the structure and k-points of the search's rougher runs, and so leaves out what each gains by relaxing. An order that alternates from cell to cell is no altermagnet. For each of the 5 distinct ways to double the cell, the one that is most like this order was also run, with no atom moved from this order's own relaxed structure. The lowest of those, which alternates across the (2 0 −1) planes, lies 77 meV per Mn higher. The energy that is given for the best other order counts the lowest of the doubled cells too.", "The splittings leave out spin–orbit coupling, and are between each band and the same band of the other spin at its k-point. A mean splitting is over a mesh of 251 k-points that is skewed to keep off the planes where symmetry allows no splitting. The largest splitting found in the top 1 eV of the filled states is 0.55 eV, between −0.34 and +0.21 eV from the Fermi level, at a point near k = (0.11, 0.33, 0.22). Bands are paired in order of energy, which understates a splitting where they cross. By BoltzTraP2, at 300 K and with one relaxation time for both spins, a current is polarised by up to 11%, one way roughly along [1 2 2] and the other way roughly along [1 −2 2]. Here k is in the reciprocal axes of the conventional cell."]}, "run_times": {"this_property": ["r²SCAN single point with band energies (16 atoms, 256 k-points, bands at 125 k-points, spin-polarised): 82 s on 16 vCPUs (Intel Xeon).", "BoltzTraP2, band interpolation and Boltzmann transport for one spin (16 atoms, 5 bands, 365 irreducible k-points): 2 s on 16 vCPUs (AMD EPYC).", "r²SCAN single point, 6 runs (spin-polarised): from 44 s (16 atoms, 192 k-points) to 2.8 min (32 atoms, 96 k-points) on 16 vCPUs, summing to 9.6 min.", "Together these used 2.9 vCPU-hours."]}}